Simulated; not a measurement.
{"formula": "CaCrP2O7", "space_group": "P-1", "property": "band gap and magnetic moments under pressure", "method": {"name": "r²SCAN+U (U = 1 eV on Cr), from cells of slightly less and more volume with the shape and atoms relaxed, at 0 K", "program": "dft", "known_error": "In our tests of r²SCAN on nine mostly stiff crystals without moments, the gap's dE/d ln V was on average 1.0 eV from the measured one and its dE/dP 7 meV per GPa, though a soft crystal's error per GPa can be many times that, and those tests say nothing of a magnet's slopes."}, "notes": ["The remaining notes are on the crystal's structure and ground state.", "In our tests on oxides, the gap in r²SCAN with a U missed measured ones by 0.5 eV on average, and was about as often too wide as too narrow.", "r²SCAN+U can choose the wrong magnetic order, or give one to a crystal that really has none."], "caution": "Some of these results are doubtful; see the notes after them.", "structure": {"cell": {"a": 6.239, "b": 6.467, "c": 7.058, "alpha": 82.7, "beta": 88.43, "gamma": 68.1}, "sites": [["Ca", "2i", 0.2152, 0.2637, 0.3829], ["Cr", "2i", 0.2309, 0.8855, 0.836], ["P", "2i", 0.2638, 0.7747, 0.3739], ["P", "2i", 0.3319, 0.3493, 0.8822], ["O", "2i", 0.103, 0.988, 0.2534], ["O", "2i", 0.1458, 0.6207, 0.4585], ["O", "2i", 0.1639, 0.5911, 0.8713], ["O", "2i", 0.2477, 0.1986, 0.7831], ["O", "2i", 0.3865, 0.8498, 0.5186], ["O", "2i", 0.4257, 0.2486, 0.0852], ["O", "2i", 0.4479, 0.6307, 0.2345]], "relaxed_in": "r²SCAN+U (U = 1 eV on Cr)", "starting_structure": "a measured one from the Crystallography Open Database"}, "values": {"gap_slope_with_pressure_meV_per_GPa": null, "gap_slope_with_log_volume_eV": null, "least_direct_gap_slope_with_log_volume_eV": null, "log_moment_slope_with_log_volume": 0.07, "hydrostatic_bulk_modulus_GPa": 59.9}, "ground_state": {"method": "r²SCAN+U", "program": "dft", "energy_above_hull_meV_per_atom": 15, "band_gap_eV": 2.64, "magnetic_order": "antiferromagnetic"}, "notes_on_the_results": {"notes": ["With 2% less and more volume (steps of 0.02 in ln V), and the shape and atoms relaxed, in the same magnetic order, the pressure changes by +1.28 and −1.12 GPa, which is a bulk modulus of 59.9 GPa. Each 1% of volume changes a by 0.01%, b by 0.24% and c by 0.71%, and the angles too.", "The r²SCAN+U gap changes by −49 meV when squeezed and by +31 meV when stretched. Those make no single slope. The squeezed side alone gives a dE/d ln V of 2.44 eV and the stretched side 1.56, and neither counts as a result.", "The least direct gap changes by −50 meV when squeezed and by +34 meV when stretched. Those make no single slope. The squeezed side alone gives a dE/d ln V of 2.51 eV and the stretched side 1.69, and neither counts as a result.", "The integral of the spin density's size, which is 0.37 μB per atom, changes by −0.15% when squeezed and by +0.13% when stretched, so d ln m/d ln V is 0.07."]}, "run_times": {"this_property": ["r²SCAN+U relaxation in a fixed cell, 11 runs (44 atoms, 96 k-points, spin-polarised): from 2.2 min (4 steps) to 4.9 min (8 steps) on 16 vCPUs (AMD EPYC), summing to 40 min.", "r²SCAN+U single point with band energies, 3 runs (44 atoms, 96 k-points, spin-polarised): from 79 s to 1.8 min (both of those: bands at 56 k-points) on 16 vCPUs (AMD EPYC), summing to 4.5 min.", "Together these used 12 vCPU-hours."]}}